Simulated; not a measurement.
{"formula": "RbBa2TaO5", "space_group": "Immm", "property": "refractive index and optical absorption", "method": {"name": "r²SCAN by independent particles, moved to HSE06's gap, without excitons, local fields, phonons or spin–orbit coupling", "program": "dft", "known_error": "In our tests on 54 crystals with direct gaps over 1.2 eV, it missed the refractive index measured below the gap by 3% on average, while Abbe numbers were about a quarter too high, and absorption near the edge was often only half the measured."}, "notes": ["The onsets share the error of HSE06's gap. In our tests on 35 oxides of early transition metals to which it gave over 4 eV, HSE06's gap was always wider than the measured one, mostly an edge of absorption, by 1.0 eV on average.", "Coordinates of k are in the reciprocal axes of the conventional cell.", "The remaining notes are on the crystal's structure and ground state.", "In a wide-gap oxide of Ti, V, Nb, Ta, Mo or W, the gap in r²SCAN is typically 0 to 15% below the measured edge of absorption, by our tests."], "values": {"refractive_index_at_long_wavelengths": 1.93, "electronic_permittivity": 3.74, "refractive_index_at_589_nm": 1.98, "refractive_index_at_589_nm_by_polarisation": {"along a": 1.96, "along b": 1.95, "along c": 2.02}, "birefringence_at_long_wavelengths": 0.063, "birefringence_at_589_nm": 0.068, "abbe_number": 33, "onset_of_direct_absorption_at_1_per_μm_eV": 5.21, "onset_above_band_gap_eV": 0.42, "onset_of_direct_absorption_at_10_per_μm_eV": 5.45, "direct_absorption_at_589_nm_per_μm": 0, "efficiency_of_an_ideal_solar_cell_0.5_μm_thick_by_direct_absorption_percent": 0.0}, "structure": {"cell": {"a": 4.059, "b": 6.529, "c": 12.078}, "sites": [["Rb", "2a", 0, 0, 0], ["Ba", "4j", 0.5, 0, 0.274], ["Ta", "2c", 0.5, 0.5, 0], ["O", "2d", 0.5, 0, 0.5], ["O", "8l", 0, 0.2086, 0.3785]], "relaxed_in": "r²SCAN", "starting_structure": "a guess, made by putting other elements into another crystal's structure, and relaxing or resizing it with learned potentials"}, "ground_state": {"method": "r²SCAN", "program": "dft", "energy_above_hull_meV_per_atom": 4, "magnetic_order": "none"}, "notes_on_the_results": {"notes": ["Every transition is moved up by 1.02 eV, which makes the least direct gap 4.83 eV, as in HSE06. The band gap in HSE06 is 4.79 eV, and without phonons nothing is absorbed between the two.", "The transition across r²SCAN's least direct gap, at a point near k = (0.14, 0, 1), is forbidden or nearly so: its Kane energy 2|p|²/m is under 0.01 eV. The first transition at that point whose mean Kane energy is 1 eV or more lies 1.50 eV higher.", "Direct absorption that is under 1 per μm, but can still matter in a thick piece, begins at the least direct gap of 4.83 eV.", "Some polarisation reaches 1 per μm at 4.99 eV, and at 5.34 eV all of them do, a spread of 0.35 eV. By axis, it is first reached at 5.29 eV along a, 4.99 eV along b and 5.34 eV along c. In between, the strongest absorption falls back to 0.81 per μm, at 5.15 eV.", "Up to 12 eV, the mean ε₂, smoothed by 0.1 eV, has peaks of 5.7 at 6.2 eV and 4.0 at 10.0 eV."]}, "run_times": {"this_property": ["HSE06 single point with band energies (9 atoms, 45 k-points, bands at 10 k-points): 18 s on 16 vCPUs (Intel Xeon).", "r²SCAN single point with independent-particle optics (9 atoms, 120 k-points, 60-point k-mesh for the optics, 84 bands, k·p interpolation between the k-points): 46 s on 4 vCPUs (Intel Xeon).", "r²SCAN single point with independent-particle optics (9 atoms, 120 k-points, 1 k-point for the optics, 33 empty bands): 17 s on 4 vCPUs (Intel Xeon).", "Together these used 9.0 vCPU-minutes."]}}